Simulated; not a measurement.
{"film": "amorphous In–Ga–Zn oxide (In:Ga:Zn = 3:2:1)", "defect": "an oxygen vacancy", "method": "Plane-wave PAW DFT in VASP 6.6.1, with the potentials In_d, Ga_d_GW, Zn, O and H, at 450 eV, in a periodic amorphous cell of about 72 metal atoms, made self-consistent at the one k-point (¼, ¼, ¼). Each run begins with a rough one in PBEsol, which in a charged cell gives a BRMIX warning, as it starts from neutral atoms. Every run is a single point at a structure that r²SCAN relaxed in our DFT code, in a cell that a learned potential had quenched. A defect's structure is a minimum from a search about one site. It needn't be the lowest there, nor its charge the stable one. The cell has one defect for about 100 O, and a uniform background cancels any charge. Its O are matched to the perfect film's by the least movement, which also names any vacant site, and a distance from the defect is from the nearest of that site and its H. The O K edge is the absorption of X-rays by one O's 1s electron, in the dipole approximation, as the mean of three polarisations. The cell is made self-consistent, without spin, with a whole 1s electron or half of one taken from that O and from the cell, in the meta-GGA r²SCAN or LAK. With that density held, the empty levels are found at four special k-points. A line's energy is its level, plus the cost in total energy of the whole hole in the same functional, plus one constant for each method, which puts crystalline ZnO's highest peak at 537.6 eV, the median of seven published spectra, which span 1.1 eV. Lines are Gaussians, 1 eV wide at half height, and there are no vibrations or excitations of a second electron. Everything is for 528 to 548 eV. The edge is where the cross-section first reaches 0.25 Mb, the mean energy is weighted by it, and a peak is a maximum that stands out by 3% of the highest. An initial-state shift is the depth of r²SCAN's 1s level with no hole, less the mean in the perfect cell. For that, the levels of the half of the atoms that lie furthest from the defect are aligned with the perfect cell's. The O is the hydroxyl's, or at a vacancy the one within 4 Å whose level the vacancy changes most, up or down. It's compared with the O at the same site of the perfect film. A film's spectrum would be the mean over all its O. In, Ga and Zn count as bonded to O within 2.65, 2.35 and 2.5 Å, and to H within 2.45, 2.2 and 2.25, and H to O within 1.3.", "film's_making": "The film is modelled by 8 cubic, periodic and stoichiometric cells of 174 atoms, with no surface and no hydrogen of their own. A learned potential cooled each from a melt, at 10 K/ps from 1,900 to 700 K, at no pressure. r²SCAN relaxed the cells to zero pressure, though a cube keeps a shear stress of about 1 GPa, and aged them: it put a vacancy (neutral, and +2) or a proton at each O, or a hydride beside each metal atom, relaxed, undid that and relaxed again, and kept any form that was over 0.04 eV lower with no O–O or metal–metal bond. A wider search can still find lower ones. A sputtered or ALD film isn't made so, and its structure may differ.", "known_errors": "At three sites in r²SCAN with a whole hole, a 3×3×3 mesh in place of the four k-points changed the cross-section by 1% on average, and moved the edge and peaks by at most 0.1 eV, though a faint peak can come or go. No larger cell was tried, and no second code has repeated a spectrum.", "lab_check": "Six measured peaks of crystalline β-Ga₂O₃, In₂O₃ and Mg(OH)₂ were compared with our nearest ones. On the scale that we had fixed beforehand, from the highest peaks of ZnO and MgO, r²SCAN's with a whole hole were 1.0 eV off on average, or 30% of the peaks' spacing, which misses our bar of 15%. That matched different peaks of MgO, so after seeing the spectra we set the scale here on ZnO alone. On it the miss is 0.5 eV (15%) with a whole hole in either functional, which is no fresh test. Half a hole does as well on the oxides, but gives no separate first peak in the hydroxide. The heights weren't checked, and we found no measured spectrum of a film like these or of a defect.", "series": "O K edges: oxygen vacancies in amorphous In–Ga–Zn oxide (In:Ga:Zn = 3:2:1)", "cell": {"name": "cell 7, site 76", "atoms_with_no_defect": "In36 Ga24 Zn12 O102", "side_Å": 13.07, "film's_density_g/cm³": 6.15}, "charge": "0", "metals_about_the_vacant_site_in_the_perfect_film": "In3", "atoms_within_4_Å_of_the_defect_or_described_below,_by_their_numbers_in_this_cell,_xyz_in_Å": "the vacant site: 0.00 0.00 0.00; In 31: 1.22 -1.38 -0.32; In 14: -1.14 -0.22 -1.55; O 81: 1.80 -0.42 1.52; O 88: -2.08 1.20 0.04; In 34: -0.37 2.47 0.13; O 83: -0.40 2.11 -2.07; O 93: 1.67 2.50 0.14; In 27: -1.90 0.61 2.28; O 132: -0.85 -3.09 0.25; O 147: -2.68 -1.65 -1.08; Ga 45: 1.05 -1.05 3.08; O 112: -0.24 0.19 3.46; In 25: 2.91 1.39 1.37; O 123: -0.92 2.53 2.26; O 171: 2.51 -1.59 -1.96; O 98: -0.72 -1.80 -3.06; O 97: -2.73 -1.31 2.28; O 106: 3.84 0.35 -0.20; O 131: 1.95 -3.36 0.38; O 154: -2.72 0.58 -2.82", "O": "atom 88", "is": "the most changed O within 4 Å", "neighbours_(and_how_many_O_each_metal_has)": "In at 2.13 Å (5 O), In at 2.29 Å (5 O), In at 2.32 Å (6 O), In at 2.33 Å (5 O)", "from_the_defect_Å": 2.4, "in_the_perfect_film": "In at 2.11 Å (5 O), In at 2.15 Å (6 O), In at 2.22 Å (6 O), In at 2.40 Å (6 O)", "moved_from_there_Å": 0.74, "initial-state_shift_in_r²SCAN_eV": 0.4, "of_which_the_change_from_the_perfect_film_eV": 0.62, "absorption_in_the_perfect_film": {"cross-section_in_Mb_at_every_0.5_eV_from_528_eV": {"r²SCAN, whole hole": "0.00 0.00 0.00 0.00 0.01 0.04 0.12 0.30 0.53 0.75 0.94 1.07 0.89 0.62 0.52 0.48 0.47 0.58 0.78 0.85 0.75 0.67 0.65 0.64 0.61 0.52 0.50 0.48 0.41 0.36 0.37 0.39 0.37 0.34 0.32 0.30 0.29 0.30 0.34 0.38 0.37", "r²SCAN, half a hole": "0.00 0.00 0.00 0.01 0.04 0.10 0.20 0.34 0.50 0.76 1.08 1.14 0.89 0.70 0.62 0.55 0.57 0.74 0.93 0.92 0.86 0.83 0.83 0.85 0.74 0.68 0.66 0.58 0.49 0.46 0.48 0.47 0.44 0.40 0.36 0.33 0.34 0.37 0.41 0.41 0.39", "LAK, whole hole": "0.00 0.00 0.00 0.00 0.01 0.04 0.14 0.33 0.55 0.72 0.87 1.01 0.89 0.65 0.53 0.47 0.47 0.57 0.75 0.80 0.70 0.63 0.61 0.60 0.58 0.51 0.49 0.48 0.42 0.36 0.36 0.38 0.36 0.34 0.31 0.29 0.28 0.30 0.34 0.37 0.35"}, "peaks_in_eV_(and_Mb)": {"r²SCAN, whole hole": "533.5 (1.07), 537.4 (0.86), 543.5 (0.39)", "r²SCAN, half a hole": "533.3 (1.16), 537.2 (0.95), 539.3 (0.85)", "LAK, whole hole": "533.6 (1.01), 537.4 (0.81), 543.5 (0.38)"}, "edge_eV": {"r²SCAN, whole hole": 531.39, "r²SCAN, half a hole": 531.19, "LAK, whole hole": 531.32}, "mean_energy_eV": {"r²SCAN, whole hole": 538.32, "r²SCAN, half a hole": 538.43, "LAK, whole hole": 538.31}}, "absorption_with_the_defect": {"cross-section_in_Mb_at_every_0.5_eV_from_528_eV": {"r²SCAN, whole hole": "0.00 0.00 0.00 0.00 0.02 0.08 0.22 0.54 1.03 1.20 0.99 0.75 0.60 0.52 0.57 0.59 0.51 0.49 0.54 0.59 0.59 0.56 0.55 0.52 0.51 0.55 0.58 0.55 0.46 0.36 0.33 0.36 0.37 0.37 0.36 0.33 0.29 0.27 0.30 0.32 0.31", "r²SCAN, half a hole": "0.00 0.00 0.00 0.01 0.06 0.16 0.34 0.62 1.07 1.37 1.19 0.90 0.69 0.68 0.76 0.68 0.60 0.61 0.66 0.70 0.69 0.67 0.64 0.62 0.65 0.72 0.74 0.64 0.50 0.43 0.43 0.43 0.44 0.43 0.39 0.35 0.32 0.34 0.35 0.33 0.34", "LAK, whole hole": "0.00 0.00 0.00 0.00 0.02 0.10 0.25 0.61 1.06 1.12 0.88 0.70 0.59 0.54 0.57 0.56 0.48 0.48 0.51 0.55 0.56 0.54 0.53 0.51 0.50 0.53 0.56 0.54 0.47 0.37 0.33 0.36 0.37 0.37 0.36 0.32 0.28 0.27 0.30 0.31 0.31"}, "peaks_in_eV_(and_Mb)": {"r²SCAN, whole hole": "532.4 (1.21), 535.3 (0.60), 537.8 (0.59), 541.0 (0.58), 544.5 (0.37)", "r²SCAN, half a hole": "532.5 (1.37), 535.0 (0.76), 537.6 (0.70), 540.8 (0.75)", "LAK, whole hole": "532.3 (1.16), 535.2 (0.58), 537.9 (0.56), 541.1 (0.56)"}, "edge_eV": {"r²SCAN, whole hole": 531.07, "r²SCAN, half a hole": 530.77, "LAK, whole hole": 531.0}, "mean_energy_eV": {"r²SCAN, whole hole": 537.98, "r²SCAN, half a hole": 537.9, "LAK, whole hole": 537.97}}, "change_from_the_perfect_film_eV": {"edge": {"r²SCAN, whole hole": -0.32, "r²SCAN, half a hole": -0.42, "LAK, whole hole": -0.32}, "mean energy": {"r²SCAN, whole hole": -0.34, "r²SCAN, half a hole": -0.53, "LAK, whole hole": -0.34}}, "run_times": ["r²SCAN ground state, with core levels and field gradients, in VASP, 2 runs (173 to 174 atoms): 863 to 1,096 s each on 16 vCPUs (AMD EPYC, Intel Xeon).", "r²SCAN single point with a core hole, and its absorption at that density, in VASP, 2 runs (173 to 174 atoms): 2,520 to 2,990 s each on 16 vCPUs (AMD EPYC).", "r²SCAN single point with half a core hole, and its absorption at that density, in VASP, 2 runs (173 to 174 atoms): 3,063 to 3,129 s each on 16 vCPUs (AMD EPYC).", "LAK single point with a core hole, and its absorption at that density, in VASP, 2 runs (173 to 174 atoms): 2,956 to 4,478 s each on 16 vCPUs (AMD EPYC).", "LAK ground state, with core levels and field gradients, in VASP, 2 runs (173 to 174 atoms): 807 to 1,084 s each on 16 vCPUs (AMD EPYC, Intel Xeon)."]}